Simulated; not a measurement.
{"formula": "Ag4Au4Al", "space_group": "I4/mmm", "property": "relaxed structure and formation energy", "method": {"name": "r²SCAN", "program": "dft", "known_error": "On alloys and other crystals with few anions or none in our tests, it missed measured formation enthalpies by 0.05 eV per atom and volumes by 1.5% on average. Its competing phases and elements may have used any of our builds. Put on one zero, their energies agreed within 0.13 meV per atom in nine of ten, but about one magnetic run in fifty ended in another state."}, "notes": ["A learned potential took the relaxation's first steps, and DFT finished it. No distortion of lower symmetry was looked for, except any that an order of spins or orbitals brings, so the crystal may be unstable against one.", "The values with spin–orbit coupling rest on a further run, with no atom moved. All the others leave it out.", "The hull is built from a list of measured and predicted phases of these elements, in the same method. Most of those were relaxed by a learned potential and then loosely by DFT, which in a few left the potential's cell as it was.", "In our tests the cohesive energies of 22 transition metals missed by 0.4 eV per atom on average, and a compound carries its elements' errors in proportion.", "The states at the Fermi level are averaged over about 0.1 eV.", "The formation energy is relative to fcc Ag, fcc Au and fcc Al.", "Our list of phases has no other structure of this formula, so none was compared."], "values": {"formation_energy_eV_per_atom": -0.117, "energy_above_hull_meV_per_atom": 37, "cohesive_energy_eV_per_atom": 3.31, "band_gap_eV": 0.0, "states_at_fermi_level_per_eV_per_atom": 0.27, "unenhanced_sommerfeld_coefficient_mJ_per_K2_per_mol_of_atoms": 0.63, "density_g_per_cm3": 13.46, "volume_Å3_per_atom": 17.08, "magnetic_order": "none", "formation_energy_with_spin_orbit_eV_per_atom": -0.119, "band_gap_with_spin_orbit_eV": 0.0, "states_at_fermi_level_with_spin_orbit_per_eV_per_atom": 0.28, "dimensions_of_bonding": 3, "is_polar": false, "nearest_neighbours_Å": {"Au–Al": 2.78, "Ag–Ag": 2.83}, "neighbours": {"Ag": "5 Ag (4 at 2.83 and 1 at 3.00 Å), 6 Au (4 at 2.85 and 2 at 3.08 Å) and 1 Al at 3.04 Å [cuboctahedron]", "Au": "2 Al at 2.78 Å, 6 Ag (4 at 2.85 and 2 at 3.08 Å) and 4 Au (2 at 2.92 and 2 at 2.96 Å) [cuboctahedron]", "Al": "8 Au at 2.78 Å and 4 Ag at 3.04 Å [cuboctahedron]"}, "shortest_distances_of_other_pairs_Å": {"Al–Al": 3.73}, "lowest_mixture_of_other_formulas": [{"formula": "Ag4Au3", "space_group": "Immm", "share_of_atoms": 0.428, "formation_energy_eV_per_atom": -0.074, "structure_is_from": "Alexandria"}, {"formula": "Au7Al4", "space_group": "P2_1/m", "share_of_atoms": 0.306, "formation_energy_eV_per_atom": -0.349, "structure_is_from": "our own calculations"}, {"formula": "Ag3Au", "space_group": "Pm-3m", "share_of_atoms": 0.267, "formation_energy_eV_per_atom": -0.059, "structure_is_from": "the Materials Project"}], "energy_above_that_mixture_meV_per_atom": 37}, "structure": {"cell": {"a": 9.079, "c": 3.73}, "sites": [["Ag", "8i", 0.3346, 0, 0], ["Au", "8h", 0.3394, 0.3394, 0], ["Al", "2a", 0, 0, 0]], "relaxed_in": "r²SCAN", "before_relaxation": {"source": "a calculated one from the Alexandria database", "space_group": "I4/mmm", "cell": {"a": 8.928, "c": 3.982}, "sites": [["Ag", "8i", 0.333, 0, 0], ["Au", "8h", 0.3385, 0.3385, 0], ["Al", "2a", 0, 0, 0]]}}, "notes_on_the_results": {"notes": ["No lower state came from starting with parallel spins."]}, "run_times": {"relaxation_and_ground_state": ["The learned potential PET-MAD, first guess at the structure, which DFT may not use (9 atoms): 10 s on 4 vCPUs (Intel Xeon).", "r²SCAN single point, 5 runs (9 atoms): from 7 s (192 k-points, light settings) to 16 s (648 k-points) on 4 vCPUs (AMD EPYC), summing to 57 s.", "r²SCAN relaxation, 2 runs (9 atoms, 8 steps): 10 s (320 k-points) and 17 s (648 k-points) on 16 vCPUs (AMD EPYC).", "r²SCAN single point with band energies (9 atoms, 375 k-points, bands at 150 k-points): 10 s on 16 vCPUs (AMD EPYC).", "r²SCAN single point with density of states (9 atoms, 192 k-points, 1,536-point k-mesh for the density of states): 16 s on 4 vCPUs (AMD EPYC).", "r²SCAN+SOC single point with density of states (9 atoms, 192 k-points, 1,536-point k-mesh for the density of states): 22 s on 16 vCPUs (AMD EPYC).", "Together these used 21 vCPU-minutes."]}}